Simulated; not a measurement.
{"formula": "Rb2SnBr6", "space_group": "I4/m", "property": "Mössbauer parameters", "of": {"nucleus": "119Sn"}, "method": {"name": "r²SCAN+rVV10", "program": "dft", "known_error": "In our tests its isomer shifts missed 27 measured ones by 0.12 mm/s on average, and its splittings were typically a quarter off, and too large for tin(II)."}, "notes": ["The parameters are for atoms at rest. Velocities are for the γ ray of 23.87 keV. The splitting has the sign of eQVzz, for the excited level's tabulated quadrupole moment Q of −132 mb (Stone, IAEA, INDC(NDS)-0833, 2021).", "The isomer shift is against CaSnO₃ or SnO₂, from the density at the nucleus by a straight line that is fitted to the measured shifts of 27 sites. How well it ranks similar crystals hasn't been tested.", "Spin–orbit coupling is left out, which can move the gradients at and beside Sn. In our tests it moved some heavy elements' by next to nothing, and Bi's in Bi₂Se₃ by over half.", "The remaining notes are on the crystal's structure and ground state.", "The gap of a halide in r²SCAN+rVV10 is typically 25 to 35% too narrow, by our tests."], "values": {"sites": {"Sn": {"isomer_shift_mm_per_s": 1.03, "quadrupole_splitting_mm_per_s": -0.03, "Vzz_1e21_V_per_m2": 0.34, "asymmetry": 0, "Vzz_axis": "along c (towards a neighbouring Br)"}}}, "structure": {"cell": {"a": 7.461, "c": 10.667}, "sites": [["Rb", "4d", 0, 0.5, 0.25], ["Sn", "2a", 0, 0, 0], ["Br", "4e", 0, 0, 0.2454], ["Br", "8h", 0.2314, 0.263, 0]], "relaxed_in": "r²SCAN+rVV10", "starting_structure": "a calculated one from the Open Quantum Materials Database"}, "ground_state": {"method": "r²SCAN+rVV10", "program": "dft", "energy_above_hull_meV_per_atom": 0, "magnetic_order": "none"}, "notes_on_the_results": {"notes": ["By Löwdin's projections, Sn's valence shell holds 1.16 s and 1.93 p electrons, of which the p orbital along the axis of Vzz holds 0.64 electrons, and the two across it 0.64 each on average. These counts move charge from anions to cations, so they compare only between sites with like neighbours, and to about 0.03 electron. In our tests an imbalance of under 0.2 electron followed the gradient poorly. In a few test crystals an s electron was worth about +3.6 mm/s of shift, and a p electron −0.4."]}, "run_times": {"this_property": ["r²SCAN+rVV10 single point with electric field gradients (9 atoms, 5×5×5 k-mesh): 14 s on 4 vCPUs (Intel Xeon).", "r²SCAN+rVV10 single point (9 atoms, 5×5×5 k-mesh): 15 s on 4 vCPUs (Intel Xeon).", "Together these used 1.9 vCPU-minutes."]}}